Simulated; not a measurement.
{"formula": "Sr2V0.125Ti0.875O4", "space_group": "I4/mmm", "property": "random alloy", "of": {"alloy": "Sr2V1-xTixO4", "x": 0.875}, "method": {"name": "r²SCAN+U (U = 1.4 eV on Ti and 1 eV on V) on a special quasirandom cell of 112 atoms, at 0 K and without the entropy of mixing; the gap is HSE06's without spin–orbit coupling, from that cell's highest filled level to its lowest empty one", "program": "The DFT code, and icet 4.0 for the arrangement", "known_error": "In our tests on seven magnetic oxides of Ti or V, HSE06's gap was 0.9 to 2.2 eV wider than the measured one."}, "notes": ["The gap is that of one small arrangement, whose outermost levels may lie on a few atoms, so it can differ in a larger cell.", "In our tests two codes' mixing energies differed by up to 1.3 meV per atom, which here would be 0.08 eV in the interaction parameter.", "HSE06 can hold up the moments of an open d shell, and open a false gap in a compound that is really a metal, or make a real gap far too wide.", "r²SCAN+U can choose the wrong magnetic order for an end member, or give one to a crystal that really has none.", "The cell holds only 2 V atoms, so it is a rough stand-in for a random alloy.", "The distances are means over each shared site's 6 nearest atoms.", "The formation energy is relative to fcc Sr (ferromagnetic in r²SCAN, unlike the real metal; the moments lower that metal by about 8 meV per Sr atom), Ti's fitted energy, V's fitted energy and O₂'s fitted energy."], "caution": "Some of these results are doubtful; see the notes after them.", "values": {"band_gap_eV": 2.86, "mixing_energy_meV_per_atom": -1.0, "interaction_parameter_eV_per_shared_site": -0.066, "formation_energy_eV_per_atom": -3.326, "net_spin_moment_μB_per_atom": 0.0, "mean_sizes_of_spin_moments_in_atomic_spheres_μB": {"V": 0.76}, "density_g_per_cm3": 5.02, "volume_Å3_per_atom": 13.58, "volume_above_vegards_law_percent": 0.0, "mean_nearest_neighbour_distances_Å": {"V–O": 1.93, "Ti–O": 1.96}}, "structure": {"cell": {"a": 3.892, "c": 12.554}, "sites": [["Sr", "4e", 0, 0, 0.3551], [{"V": 0.125, "Ti": 0.875}, "2a", 0, 0, 0], ["O", "4c", 0, 0.5, 0], ["O", "4e", 0, 0, 0.1576]], "relaxed_in": "r²SCAN+U", "starting_structure": "one between the relaxed Sr2VO4 and Sr2TiO4, both begun in the structure of Sr2VO4, which is a measured one from the Crystallography Open Database"}, "ground_state": {"method": "r²SCAN+U", "program": "dft", "energy_above_hull_meV_per_atom": 0}, "notes_on_the_results": {"notes": ["The cell's spins were started in the antiferromagnetic order that was found for Sr2VO4, with its ions' orbitals filled as in the end members. No other start was tried, so a lower state may exist, and a real alloy's spins may be disordered. The mixing energy is taken from each end member's own lowest state, which for Sr2TiO4 has no moments.", "A U can give moments to a compound with one d electron that really has none, as it does the metal SrVO₃, and VO₂, whose ions really pair. An end member here has similarly small moments, so the alloy's values may share that doubt.", "The structure is the supercell's average, in Sr2VO4's symmetry, and the atoms lie up to 0.08 Å from its sites. A learned potential took the relaxation's first steps, and DFT finished it."]}, "run_times": {"this_property": ["r²SCAN+U single point, 20 runs: from 5 s (7 atoms, 100 k-points, spin-polarised) to 1.9 min (14 atoms, 256 k-points, spin-polarised) on 4 vCPUs, summing to 7.6 min.", "r²SCAN+U single point (14 atoms, 144 k-points, spin-polarised, light settings): 7 s on 16 vCPUs (AMD EPYC).", "r²SCAN+U single point (14 atoms, 50 k-points, spin-polarised): 3 s on one H100 GPU.", "r²SCAN+U search for the lowest filling of the orbitals, 5 runs (spin-polarised, light settings): from 4 s to 21 min (both of those: 14 atoms, 3×3×3 k-mesh) on 4 vCPUs, summing to 27 min.", "r²SCAN+U relaxation, 2 runs (spin-polarised): 24 s (7 atoms, 243 k-points, 7 steps) and 77 s (14 atoms, 120 k-points, 16 steps) on 4 vCPUs (Intel Xeon).", "r²SCAN+U relaxation, 2 runs (14 atoms, spin-polarised): 4 s (120 k-points, 3 steps) and 4 s (200 k-points, 6 steps) on one H100 GPU.", "r²SCAN+U relaxation, 2 runs (14 atoms, spin-polarised): 17 s (200 k-points, 2 steps) and 40 s (120 k-points, 14 steps) on 16 vCPUs (AMD EPYC).", "r²SCAN+U single point (14 atoms, 48 k-points, spin-polarised): 49 s on 4 vCPUs (Intel Xeon Platinum 8375C).", "r²SCAN+U single point with band energies, 3 runs (14 atoms, 200 k-points, spin-polarised): from 22 s (bands at 17 k-points) to 68 s (bands at 128 k-points) on 4 vCPUs (Intel Xeon), summing to 2.1 min.", "The learned potential PET-MAD, first guess at the structure, which DFT may not use (7 atoms): 16 s on 4 vCPUs (AMD EPYC).", "r²SCAN+U single point, 2 runs (7 atoms): 8 s (100 k-points, spin-polarised) and 11 s (400 k-points) on 4 vCPUs (AMD EPYC).", "r²SCAN+U single point (112 atoms, 48 k-points, spin-polarised): 10 min on 16 vCPUs (AMD EPYC).", "r²SCAN+U relaxation (7 atoms, 100 k-points, 5 steps): 8 s on 4 vCPUs (AMD EPYC).", "r²SCAN+U relaxation (112 atoms, 18 k-points, spin-polarised, 7 steps): 7.8 min on 16 vCPUs (AMD EPYC).", "r²SCAN+U single point with band energies, 2 runs (7 atoms, 400 k-points): 8 s (bands at 21 k-points) and 10 s (bands at 60 k-points) on 4 vCPUs (AMD EPYC).", "r²SCAN+U single point with band energies, 2 runs (112 atoms, 48 k-points, spin-polarised): 12 min (bands at 22 k-points) and 23 min (bands at 53 k-points) on 16 vCPUs (AMD EPYC).", "The learned potential PET-OMat, relaxations of the shaken end members, with the choice of their supercell (112 atoms): 50 s on 4 vCPUs (AMD EPYC).", "icet and the learned potential PET-OMat, search for a special quasirandom structure, and its relaxation to start DFT from (112 atoms): 32 s on 4 vCPUs (AMD EPYC).", "HSE06 single point with band energies (112 atoms, 4 k-points, bands at 2 k-points, spin-polarised): 3.9 min on 32 vCPUs (AMD EPYC).", "Together these used 19 vCPU-hours and 11 s of an H100.", "Its runs, timed or not, include those on its pure end members."]}}